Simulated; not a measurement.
{"film": "amorphous InGaZnO₄", "defect": "one N in place of an O", "series": "N atoms in place of O in amorphous InGaZnO₄, from site to site", "method": "Plane-wave PAW DFT in our DFT code, at the one k-point (¼, ¼, ¼) and at the film's own fixed lattice. r²SCAN found the structures, with the middle of a smooth cutoff at 330 eV in the searches and then at 540 eV. HSE06, DD-PBE0 and HISS are single points at those structures, at 510 eV. DD-PBE0 has 1/ε∞ = 0.276 of exact exchange, by the film's calculated ε∞, and HISS is a double range-separated hybrid. An even number of electrons was relaxed without spin, and then tested for a lower magnetic state in r²SCAN, but not in the hybrids. \"HSE06, relaxed\" is no single point, but has each structure converged again in HSE06. At each charge DFT relaxed starting structures about the site. Where a first round of those gave a form of the wanted sort, with an even number of electrons, a learned potential proposed more. The lowest form of that sort was taken, which needn't be the lowest in the cell. Where hops were searched, it then settled, step by step, into any lower minimum that it reaches with its charge kept, either over less than 0.2 eV or, if that minimum is no hop away, by a way no higher than its lowest hop. The film wasn't annealed about it. At −1 it's the ion N³⁻ at the chosen O's site, or within 2.5 Å of it. At 0 that N has one hole, and at +1 it's bonded to a neighbouring O, wherever the two then lie. A lone N with two holes, or one that is bonded to several O, wasn't searched. A single hole counts as trapped if two atoms have at least 0.45 of its spin in r²SCAN, by Hirshfeld's moments. r²SCAN tends to spread a hole, and to distort the film too little about it. It may find none where a hybrid would, and the hybrids' single points may bind one too weakly. That, or a missed form, would make the correlation energy U too low. A formation energy has the Fermi level at the same method's conduction edge, counts N from ½N₂ and O from ½O₂ at rest, and has Kumagai and Oba's correction for a charge's images. A level (q/q′) is the Fermi level at which those charges' lowest forms tie. Unless they say otherwise, levels are counted from the same method's conduction edge in the perfect cell, with its atoms at rest, so a positive one is in the band. The valence edge is that cell's highest filled level, and a level under it means that the holes would rather be in the band. Two charges' forms may lie at different places, and what is calculated from both then includes the energy of that move. The edges are from a 2×2×2 mesh through Γ. Electrons that spread over more than a quarter of the atoms are the band's, and give no value. Atoms' charges and spins, lengths and harmonic wavenumbers are r²SCAN's, the last with all but the defect's own atoms held. A free energy adds the ideal gases, those atoms' modes and an O₂'s spin states, less the chosen O's three modes for each O of the film that those atoms include or replace, and no other change in the film's vibrations or edges. To see whether the glass itself had relaxed, each of r²SCAN's forms was undone and relaxed, which can miss a gain. A form one hop away wasn't, and may include one. It's the end of a hop that was recorded, and others may end lower. In, Ga and Zn count as bonded to O, F or N within 2.65, 2.35 and 2.5 Å, and to Cl within 0.35 more. Two anions are bonded within 2.1 Å, or 2.3 with Cl. A metal's count of O leaves out an added O₂. Its bond to O is broken or made if it passes that length by 0.15 Å on both sides. Coordinates are in Å from the middle of the defect's anions, or from the O that has most of a lone hole, as are a form's distances to the chosen site and to other forms. The film's change leaves out any atom that is added or taken out, with its bonds.", "film's_making": "The film is modelled by 8 cubic, periodic and stoichiometric cells of 168 atoms, with no surface and no hydrogen of their own. A learned potential cooled each from a melt, at 10 K/ps from 1,900 to 700 K, at no pressure. r²SCAN relaxed the cells to zero pressure, though a cube keeps a shear stress of about 1 GPa, and aged them: it put a vacancy (neutral, and +2) or a proton at each O, or a hydride beside each metal atom, relaxed, undid that and relaxed again, and kept any form that was over 0.04 eV lower with no O–O or metal–metal bond. A wider search can still find lower ones. A sputtered or ALD film isn't made so, and its structure may differ.", "known_errors": "At 30 sites of ten such defects in three compositions, r²SCAN's search was repeated with up to twice the starts and other random shakes. Of their 55 forms, 51 kept their energy within 0.05 eV. The other four differed by 0.3 to 0.5 eV (20 to 35% of r²SCAN's mean gap), two each way, so a search can miss a lower form. In cells four times as large, relaxed again in r²SCAN at the lower cutoff and with no new search, 55 formation energies moved by 0.13 eV, and 39 levels by 0.12 (root mean squares; both about 9% of that gap). Those of charged added O, of two holes and of two trapped electrons moved by up to 0.5. At the same structures, 16 r²SCAN levels differed in VASP by 0.04 eV, and 47 formation energies by 0.08 (root mean squares; 3 and 6% of that gap). From each method's conduction edge, 27 two-electron levels of added O, and of N, F or Cl in an O's place, lay on average 0.60 eV higher in r²SCAN than in the RPA with G₀W₀'s edge, and 0.42 higher in HSE06 (20 and 14% of G₀W₀'s gap). DD-PBE0's and HISS's differed from the RPA's by 2 and 4% of it (root mean squares).", "lab_check": "No energy or level of this defect in an amorphous film was compared with a measurement, so those and their trends with composition are unchecked. In crystals, the enthalpies of making Zn₃N₂, GaN and InN from their metals' oxides and N₂, with O₂ given off, were compared with measured ones, at 298 K and with r²SCAN's harmonic modes. HSE06's were 8% too low (0.39 eV for each N; a root mean square), which misses our bar of 0.2 eV, DD-PBE0's 8%, r²SCAN's 6% and HISS's 3%. HSE06's changes between metals were off by 22% of the measured changes, within our bar of 50%. In crystalline ZnO, the (0/−1) level's depth under the conduction edge was compared with a measured optical threshold. HSE06's was 45% too shallow (0.95 eV), which misses our bar of 0.3 eV, r²SCAN's 72%, DD-PBE0's 30% and HISS's 27%, though a threshold can overstate a level's depth. There HSE06 puts most of the neutral form's hole on N, as is observed. The level's change between oxides is unchecked. HSE06's gap of amorphous InGaZnO₄ is 21% under measured ones, and DD-PBE0's and HISS's are 8 to 9% over.", "cell": {"atoms": "In24 Ga24 Zn24 O96", "side_Å": 12.85, "film's_density_g/cm³": 5.84}, "site": "cell 7, site 153 (InGaZn), an O that was chosen at random, apart from its cell's others", "that_O_in_the_perfect_film": {"its_metals_(and_how_many_O_each_has)": "Ga at 1.81 Å (4 O), Zn at 2.00 Å (4 O), In at 2.10 Å (5 O)", "Bader_charge_e": -1.3, "electron's_potential_energy_over_the_mean_at_O_eV": 0.12, "atoms_within_3.5_Å_of_it_xyz": "O 0.00 0.00 0.00; Ga -0.81 1.62 0.06; Zn -0.56 -1.16 -1.53; In -0.06 -1.52 1.45; Zn 1.83 1.62 0.79; O -1.02 -2.60 -0.11; O 0.64 2.70 -0.40; O 1.02 1.09 2.43; O 1.20 -1.75 -1.90; Zn 2.42 -0.34 -1.69; O -2.00 1.92 -1.29; O -2.13 -1.13 1.97; O -1.91 2.04 1.47; O 3.19 0.75 -0.24; O 1.88 -1.78 2.14; O -1.69 -0.37 -2.96; O 1.32 0.83 -3.07"}, "cell's_gap_eV": {"r²SCAN": 1.25, "HSE06": 2.35, "DD-PBE0": 3.3, "HISS": 3.25, "HSE06, relaxed": 2.42}, "calculated_static_permittivity_in_the_correction": 13.1, "charges": [{"charge": "+1", "starting_structures": "33, of which 1 shared their charge with a band, or had no bond to hold it", "it_is": "N bonded to an O", "bonds": ["O–N at 1.524 Å"], "its_anions": [{"atom": "O", "its_metals_(and_how_many_O_each_has)": "Ga at 2.04 Å (5 O), In at 2.22 Å (6 O), In at 2.58 Å (5 O)", "Bader_charge_e": -0.9}, {"atom": "N", "its_metals_(and_how_many_O_each_has)": "Ga at 1.89 Å (3 O), Zn at 2.05 Å (3 O), In at 2.14 Å (5 O)", "Bader_charge_e": -0.9}], "from_the_chosen_site_Å": 1.72, "film's_change": {"furthest_move": "O by 0.88 Å", "move_over_0.5_Å": "5 O, 1 In and 2 Zn", "bonds_broken": "1 In–O, 1 Ga–O and 2 Zn–O", "bonds_made": "1 In–O and 2 Zn–O"}, "atoms_within_3.5_Å_xyz": "O -0.63 -0.18 0.39; N 0.63 0.18 -0.39; Ga 0.56 2.05 -0.69; In 1.48 -1.67 0.28; Ga -1.51 -1.64 -0.73; Zn 0.67 -0.53 -2.32; O 0.16 -2.31 -1.32; In -1.46 1.25 1.87; O -0.50 2.72 0.65; O -2.39 -0.24 -1.62; O 0.32 -2.46 1.88; O -0.60 2.36 -2.10; O 2.40 1.73 1.51; Ga -0.80 -1.54 3.01", "its_own_atoms'_wavenumbers_cm⁻¹": [787, 736, 491, 410, 311, 283], "highest_filled_Kohn–Sham_level,_where_it's_over_the_valence_edge_and_lies_at_the_defect,_from_the_conduction_edge_eV": {"r²SCAN": -0.97, "HSE06": -1.97, "DD-PBE0": -2.9, "HISS": -2.84, "HSE06, relaxed": -1.94}, "formation_energy_eV": {"r²SCAN": 5.46, "HSE06": 5.5, "DD-PBE0": 5.91, "HISS": 5.93, "HSE06, relaxed": 5.56}, "of_which_the_images'_correction_in_r²SCAN_eV": 0.07, "to_add_for_a_free_energy_eV": {"against": "1 bar of N₂ and 0.2 bar of O₂"}}, {"charge": "0", "starting_structures": "7, of which 1 shared their charge with a band, or had no bond to hold it", "its_anions": [{"atom": "N", "its_metals_(and_how_many_O_each_has)": "Ga at 1.85 Å (3 O), Zn at 1.96 Å (3 O), In at 2.12 Å (4 O)", "Bader_charge_e": -1.17, "spin": 0.74}], "atoms_with_at_least_0.1_of_the_hole's_spin": [{"atom": "N", "its_metals_(and_how_many_O_each_has)": "Ga at 1.85 Å (3 O), Zn at 1.96 Å (3 O), In at 2.12 Å (4 O)", "Bader_charge_e": -1.17, "spin": 0.74, "is_the_defect's_own_atom": true}], "from_the_chosen_site_Å": 0.14, "film's_change": {"furthest_move": "In by 0.10 Å"}, "atoms_within_3.5_Å_xyz": "N 0.00 0.00 0.00; Ga -0.69 1.72 0.05; Zn -0.41 -1.08 -1.58; In 0.07 -1.54 1.45; O -0.90 -2.60 -0.14; Zn 2.00 1.75 0.80; O 0.78 2.76 -0.42; O 1.34 -1.69 -2.00; O 1.20 1.20 2.42; O -2.02 -1.08 1.94; O -1.91 2.03 -1.26; Zn 2.56 -0.28 -1.73; O -1.79 2.14 1.47; O -1.58 -0.29 -3.00; O 3.29 0.81 -0.26; Ga -2.68 -2.12 0.29; O 2.02 -1.76 2.17", "formation_energy_eV": {"r²SCAN": 4.74, "HSE06": 4.84, "DD-PBE0": 4.85, "HISS": 4.93, "HSE06, relaxed": 4.84}}, {"charge": "−1", "starting_structures": "25", "it_is": "a nitride ion", "its_anions": [{"atom": "N", "its_metals_(and_how_many_O_each_has)": "Ga at 1.85 Å (3 O), Zn at 1.97 Å (3 O), In at 2.09 Å (4 O), Zn at 2.12 Å (4 O)", "Bader_charge_e": -1.56}], "from_the_chosen_site_Å": 0.2, "film's_change": {"furthest_move": "Zn by 0.30 Å"}, "atoms_within_3.5_Å_xyz": "N 0.00 0.00 0.00; Ga -1.02 1.54 0.03; Zn -0.68 -1.09 -1.49; In -0.24 -1.48 1.46; Zn 1.46 1.37 0.71; Zn 2.12 -0.34 -1.67; O 0.40 2.73 -0.41; O 0.91 1.07 2.53; O -1.19 -2.68 -0.06; O 0.97 -1.78 -2.15; O 3.02 0.72 -0.24; O -2.24 1.94 -1.26; O -2.11 2.01 1.47; O -2.36 -1.17 1.99; O 1.71 -1.84 2.22; O 1.11 0.86 -3.07", "its_own_atoms'_wavenumbers_cm⁻¹": [736, 540, 429], "highest_filled_Kohn–Sham_level,_where_it's_over_the_valence_edge_and_lies_at_the_defect,_from_the_conduction_edge_eV": {"r²SCAN": -0.61, "HSE06": -1.57, "DD-PBE0": -2.49, "HISS": -2.33, "HSE06, relaxed": -1.65}, "formation_energy_eV": {"r²SCAN": 4.29, "HSE06": 4.09, "DD-PBE0": 3.72, "HISS": 3.95, "HSE06, relaxed": 4.04}, "of_which_the_images'_correction_in_r²SCAN_eV": 0.11, "to_add_for_a_free_energy_eV": {"against": "1 bar of N₂ and 0.2 bar of O₂", "100 °C": -0.05}}], "between_the_charges'_forms_in_r²SCAN_Å": {"+1 and 0": 1.6, "+1 and −1": 1.9, "0 and −1": 0.3}, "levels_from_the_conduction_edge_eV": {"(+1/−1)": {"r²SCAN": -0.59, "HSE06": -0.71, "DD-PBE0": -1.09, "HISS": -0.99, "HSE06, relaxed": -0.76}, "(+1/0)": {"r²SCAN": -0.72, "HSE06": -0.66, "DD-PBE0": -1.06, "HISS": -1.0, "HSE06, relaxed": -0.73}, "(0/−1)": {"r²SCAN": -0.46, "HSE06": -0.75, "DD-PBE0": -1.13, "HISS": -0.98, "HSE06, relaxed": -0.8}}, "those_levels_over_the_valence_edge_eV": {"(+1/−1)": {"r²SCAN": 0.66, "HSE06": 1.65, "DD-PBE0": 2.2, "HISS": 2.26, "HSE06, relaxed": 1.66}, "(+1/0)": {"r²SCAN": 0.53, "HSE06": 1.69, "DD-PBE0": 2.24, "HISS": 2.25, "HSE06, relaxed": 1.69}, "(0/−1)": {"r²SCAN": 0.79, "HSE06": 1.6, "DD-PBE0": 2.17, "HISS": 2.28, "HSE06, relaxed": 1.62}}, "correlation_energy_U,_the_second_electron's_level_less_the_first's_eV": {"r²SCAN": 0.26, "HSE06": -0.09, "DD-PBE0": -0.07, "HISS": 0.02, "HSE06, relaxed": -0.07}, "stablest_of_these_charges_at_the_conduction_edge,_before_any_hop": {"r²SCAN": "−1", "HSE06": "−1", "DD-PBE0": "−1", "HISS": "−1", "HSE06, relaxed": "−1"}, "those_methods_agree_on_it": true, "formation_energy_of_this_site's_bare_vacancy,_before_any_settling_elsewhere,_by_charge_eV": {"+2": {"r²SCAN": 3.18, "HSE06": 3.35, "DD-PBE0": 4.18, "HISS": 4.29, "HSE06, relaxed": 3.45}, "0": {"r²SCAN": 3.53, "HSE06": 3.34, "DD-PBE0": 3.4, "HISS": 3.78, "HSE06, relaxed": 3.36}}, "energy_of_filling_it_from_½N₂,_with_electrons_at_the_conduction_edge_eV": {"from charge 0 to −1": {"r²SCAN": 0.75, "HSE06": 0.75, "DD-PBE0": 0.32, "HISS": 0.17, "HSE06, relaxed": 0.68}, "from charge +2 to −1": {"r²SCAN": 1.1, "HSE06": 0.74, "DD-PBE0": -0.46, "HISS": -0.34, "HSE06, relaxed": 0.58}}, "note_on_the_runs": "A run of rough relaxations has up to four, with the time of all and the steps of the longest.", "run_times": ["rough r²SCAN relaxations of a search, in our DFT code, 32 runs (168 atoms): 72 to 1,480 s each on 4 vCPUs (AMD EPYC, Intel Xeon).", "relaxations with a learned potential, and not DFT, 2 runs (168 atoms): 7 s each on one shared H100.", "r²SCAN relaxation and single point, in our DFT code, 3 runs (168 atoms): 209 to 382 s each on 8 vCPUs (AMD EPYC).", "single points in HSE06, DD-PBE0, HISS, with the search for lower states, in our DFT code, 3 runs (168 atoms): 42 to 114 s each on one H100.", "HSE06 relaxation and single point, in our DFT code, 3 runs (168 atoms): 26 to 60 s each on one H100.", "r²SCAN force constants by finite differences, in our DFT code, 3 runs (168 atoms): 259 to 707 s each on 8 vCPUs (AMD EPYC, Intel Xeon).", "the molecule N₂ in each method, with its modes, in our DFT code (2 atoms): 578 s on 8 vCPUs (Intel Xeon).", "the molecule O₂ in each method, in our DFT code (2 atoms): 231 s on 8 vCPUs (AMD EPYC).", "rough r²SCAN relaxations of a search, in our DFT code (168 atoms): 43 s on 8 vCPUs (AMD EPYC).", "r²SCAN relaxation and single point, in our DFT code (168 atoms): 13 s on one H200.", "single points in HSE06, DD-PBE0, HISS, with the search for lower states, in our DFT code (168 atoms): 38 s on one H200.", "HSE06 relaxation and single point, in our DFT code (168 atoms): 26 s on one H200.", "single points in r²SCAN, HSE06, DD-PBE0, HISS, with the search for lower states, in our DFT code (168 atoms): 134 s on one H200.", "single points in HSE06, with the search for lower states, in our DFT code (168 atoms): 43 s on one H200."]}